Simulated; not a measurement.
{"formula": "Li2SrNbF8", "space_group": "I-4", "property": "Bader charges", "method": {"name": "r²SCAN, with Bader's analysis of the density", "program": "our DFT code", "known_error": "In our tests on over 100 crystals, our DFT code's and VASP's mean charges of an element differed by 0.01 e in the median, and by about 0.3 e at most, in perchlorates, where our DFT code's match a calculation with all the electrons."}, "notes": ["A Bader charge is not an oxidation state: in a salt it's usually smaller, and in an alloy it also counts how the atoms share the space.", "Our own script averages the atoms' charges, and gives any maximum of the density on a bond between two like atoms of a non-metal or metalloid to those atoms.", "The remaining notes are on the crystal's structure and ground state.", "r²SCAN can choose the wrong magnetic order, or give one to a crystal that really has none."], "caution": "The crystal's structure or ground state is in some doubt; see the notes after the results.", "values": {"mean_charges_e": {"Li": 0.92, "Sr": 1.73, "Nb": 2.74, "F": -0.79}, "mean_basin_volumes_Å3": {"Li": 3.2, "Sr": 15.4, "Nb": 9.8, "F": 14.0}}, "structure": {"cell": {"a": 5.17, "c": 10.755}, "sites": [["Li", "2a", 0, 0, 0], ["Li", "2c", 0, 0.5, 0.25], ["Sr", "2b", 0, 0, 0.5], ["Nb", "2d", 0, 0.5, 0.75], ["F", "8g", 0.1261, 0.2906, 0.9064], ["F", "8g", 0.1864, 0.785, 0.3161]], "relaxed_in": "r²SCAN", "starting_structure": "a calculated one from the Open Quantum Materials Database"}, "ground_state": {"method": "r²SCAN", "program": "our DFT code", "energy_above_hull_meV_per_atom": 6, "magnetic_order": "ferromagnetic", "kind_of_order_is_decided_in_this_method": false}, "notes_on_the_results": {"notes": ["The remaining notes are on the crystal's structure and ground state.", "The magnetic order is undecided, since the lowest states are too close to rank with confidence.", "The gap depends on the order: in r²SCAN and on the same k-points, another state, with opposed spins and no net moment, has a gap that is 0.09 eV wider.", "Without a U, the gap in r²SCAN of a compound with moments on an open d shell can be several times too narrow."]}, "run_times": {"this_property": ["Our DFT code, r²SCAN single point with Bader charges (12 atoms, 256 k-points, spin-polarised): 44 s on 4 vCPUs (Intel Xeon)."]}}